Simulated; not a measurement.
{"formula": "LaCuO3", "space_group": "P4/mbm", "property": "electric field gradients and quadrupole couplings", "method": {"name": "r²SCAN", "program": "dft", "known_error": "In our tests on 74 crystals, none a known magnet or with a U, 83 quadrupole couplings lay typically 10% from the measured ones, but small ones can be far off, and in four salts with nearly degenerate d orbitals Fe's Mössbauer splittings were mostly 1.6 to 3 times too large."}, "notes": ["The gradients are for atoms at rest. Vzz is the tensor's principal value of largest size. A coupling is the size of eQVzz/h, for the isotope's tabulated quadrupole moment Q (Stone, IAEA, INDC(NDS)-0833, 2021). A site's number counts its element's sites in the structure's order.", "The gradients are those of the magnetic state, whose order, uneven filling of the orbitals or slight distortion can give a site a gradient or an asymmetry that the structure's symmetry forbids. Where it makes a site's atoms differ, the largest is given. An NQR line leaves out the hyperfine field of that order, which would split it.", "The remaining notes are on the crystal's structure and ground state.", "r²SCAN can choose the wrong magnetic order, or give one to a crystal that really has none."], "caution": "The crystal's structure or ground state is in some doubt; see the notes after the results.", "values": {"sites": {"La": {"Vzz_1e21_V_per_m2": 13.1, "asymmetry": 0.08, "isotope": "139La", "quadrupole_coupling_size_MHz": 65.4, "highest_NQR_line_MHz": 14.0}, "Cu": {"Vzz_1e21_V_per_m2": 0.03, "asymmetry": 0.0, "Vzz_axis": "along c (towards a neighbouring O)", "isotope": "63Cu", "quadrupole_coupling_size_MHz": 0.161, "highest_NQR_line_MHz": 0.081}, "O1": {"Vzz_1e21_V_per_m2": 12.2, "asymmetry": 0.0, "isotope": "17O", "quadrupole_coupling_size_MHz": 7.53, "highest_NQR_line_MHz": 2.26}, "O2": {"Vzz_1e21_V_per_m2": 12.0, "asymmetry": 0.03, "isotope": "17O", "quadrupole_coupling_size_MHz": 7.42, "highest_NQR_line_MHz": 2.23}}}, "structure": {"cell": {"a": 5.417, "c": 3.891}, "sites": [["La", "2c", 0, 0.5, 0.5], ["Cu", "2a", 0, 0, 0], ["O", "2b", 0, 0, 0.5], ["O", "4g", 0.217, 0.717, 0]], "relaxed_in": "r²SCAN", "starting_structure": "a calculated one from the Alexandria database"}, "ground_state": {"method": "r²SCAN", "program": "dft", "energy_above_hull_meV_per_atom": 14, "magnetic_order": "antiferromagnetic"}, "notes_on_the_results": {"notes": ["By Löwdin's projections, Cu's d orbitals hold 9.07 electrons, and dxy + dx²−y² − (dxz + dyz)/2 − dz² is −0.02, with z along the axis of Vzz. These counts move charge from anions to cations, so they compare only between sites with like neighbours, and to about 0.03 electron. A positive imbalance makes Vzz more positive, but uneven p orbitals, which aren't counted, often outweigh it.", "The remaining notes are on the crystal's structure and ground state.", "The crystal lies 14 meV per atom above another structure of this formula, a measured one (COD 1551940) in space group R-3c.", "Without a U, the gap in r²SCAN of a compound with moments on an open d shell can be several times too narrow."]}, "run_times": {"this_property": ["r²SCAN single point with electric field gradients (20 atoms, 245 k-points, spin-polarised): 9 s on 16 vCPUs (AMD EPYC).", "r²SCAN single point (20 atoms, 245 k-points, spin-polarised): 18 s on 16 vCPUs (AMD EPYC).", "Together these used 7.2 vCPU-minutes."]}}